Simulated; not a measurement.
{"formula": "BaMn2Sb2", "space_group": "I4/mmm", "property": "orbital make-up of the electronic states", "method": {"name": "r²SCAN+rVV10, with Löwdin's projections of the states", "program": "our DFT code", "known_error": "In our tests on 61 crystals, our DFT code and VASP agreed within 0.05 eV on a centre and 1 point on a share nine times in ten, but another choice of orbitals often changes a share by 10 to 60% of itself, and typically moves a centre by 0.1 eV, or by 0.3 for an early metal's d and 0.7 for a metal's p."}, "notes": ["Our DFT code projects the states on free atoms' orbitals, made orthogonal by Löwdin's method, and our own script averages over energy, so counts and shares are approximate.", "A shell's centre is the mean energy of the middle 80% of its filled states, over all its element's atoms, and its marks are the means around their 10% and 90% points. Its count includes its share of the bonds, so a formally empty shell has one too.", "Energies are from the valence-band top, and states are counted down to −12 eV, or −17 for Ba 5p, Sb 5s and Sb 5p. A shell may have gaps between its marks, so its centre is a mean and needn't be a level. Weight in a distant band can pull a mark far out, and the centre too.", "The shares of the highest filled and the lowest empty state are means over any states that are degenerate with them. Those within 0.3 eV can differ, since a flatter band nearby can outweigh that state.", "The rest of the states lies in shells that aren't named, such as most elements' outer s, or in no orbital, as between the atoms. Most metals' empty p shells aren't projected on, so their neighbours' counts and shares take in part of that weight.", "The empty d shell of Ba is projected on for the shares, and not for the counts.", "The d shell of Ba is wide enough to take in part of the neighbours' states, so its weight in the filled states can be too high.", "These states are calculated without spin–orbit coupling, which would split Ba 5p and Sb 5p.", "The remaining notes are on the crystal's structure and ground state.", "Without a U, the gap in r²SCAN+rVV10 of a compound with moments on an open d shell can be several times too narrow.", "r²SCAN+rVV10 can choose the wrong magnetic order, or give one to a crystal that really has none."], "structure": {"cell": {"a": 4.396, "c": 14.269}, "sites": [["Ba", "2a", 0, 0, 0], ["Mn", "4d", 0, 0.5, 0.25], ["Sb", "4e", 0, 0, 0.3643]], "relaxed_in": "r²SCAN+rVV10", "starting_structure": "a calculated one from the Materials Project"}, "values": {"filled_shells": {"Ba 5p": {"electrons_per_atom": 6.0, "centre_eV": -14.09, "lower_mark_eV": -14.3, "upper_mark_eV": -13.9}, "Mn 3d": {"electrons_per_atom": 5.5, "centre_eV": -3.31, "lower_mark_eV": -4.2, "upper_mark_eV": -1.3}, "Sb 5s": {"electrons_per_atom": 1.7, "centre_eV": -9.37, "lower_mark_eV": -10.0, "upper_mark_eV": -6.1}, "Sb 5p": {"electrons_per_atom": 4.5, "centre_eV": -2.49, "lower_mark_eV": -4.4, "upper_mark_eV": -0.7}}, "shares_within_0.3_eV_of_the_valence_band_top_percent": {"Sb 5p": 53, "Mn 3d": 37, "Ba 5d": 7, "the rest": 3}, "shares_within_0.3_eV_of_the_conduction_band_bottom_percent": {"Mn 3d": 45, "Ba 5d": 36, "Sb 5p": 3, "the rest": 16}, "shares_of_the_highest_filled_state_percent": {"Mn 3d": 51, "Sb 5p": 44, "Ba 5d": 2, "the rest": 3}, "shares_of_the_lowest_empty_state_percent": {"Ba 5d": 56, "Mn 3d": 28, "Sb 5p": 1, "the rest": 14}}, "ground_state": {"method": "r²SCAN+rVV10", "program": "our DFT code", "energy_above_hull_meV_per_atom": 0, "magnetic_order": "antiferromagnetic"}, "notes_on_the_results": {"notes": ["The highest energy at which Ba 5p holds most of the states is −13.90 eV, and the next band begins 3.25 eV above that."]}, "run_times": {"this_property": ["Our DFT code, r²SCAN+rVV10 single point with density of states, 2 runs (5 atoms, 7×7×7 k-mesh, 13×13×13 k-mesh for the density of states, spin-polarised): 23 to 33 s each on 16 vCPUs (AMD EPYC).", "Of these, the runs added for the analysis of the shells (methods run: r²SCAN+rVV10) used 6.1 vCPU-minutes.", "Of these, the runs added for the analysis of the band edges (methods run: r²SCAN+rVV10) used 8.8 vCPU-minutes.", "A calculation may also rest on runs that weren't added for it."]}}